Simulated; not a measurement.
{"formula": "BaSrCaMoO6", "space_group": "F-43m", "property": "band gap under pressure", "method": {"name": "r²SCAN, from cells of slightly less and more volume with the shape and atoms relaxed, at 0 K", "program": "our DFT code", "known_error": "In our tests of r²SCAN on nine mostly stiff crystals without moments, the gap's dE/d ln V was on average 1.0 eV from the measured one and its dE/dP 7 meV per GPa, though a soft crystal's error per GPa can be many times that."}, "notes": ["The remaining notes are on the crystal's structure and ground state.", "The gap in r²SCAN is typically 20 to 30% too narrow, by our tests."], "caution": "Some of these results are doubtful; see the notes after them.", "structure": {"cell": {"a": 8.322}, "sites": [["Ba", "4a", 0, 0, 0], ["Sr", "4b", 0.5, 0.5, 0.5], ["Ca", "4c", 0.25, 0.25, 0.25], ["Mo", "4d", 0.75, 0.75, 0.75], ["O", "24g", 0.5201, 0.25, 0.25]], "relaxed_in": "r²SCAN", "starting_structure": "a calculated one from the Materials Project"}, "values": {"gap_slope_with_pressure_meV_per_GPa": 11.9, "gap_slope_with_log_volume_eV": -1.5, "least_direct_gap_slope_with_log_volume_eV": -1.58, "hydrostatic_bulk_modulus_GPa": 126}, "ground_state": {"method": "r²SCAN", "program": "our DFT code", "energy_above_hull_meV_per_atom": 37, "band_gap_eV": 2.48, "magnetic_order": "none"}, "repeats": [{"of": "a calculation under pressure", "report": ["This is VASP's calculation of the response to pressure, in r²SCAN, after the crystal was relaxed again.", "Under pressure: with 2% less and more volume (steps of 0.02 in ln V), and the shape and atoms relaxed, the pressure changes by +2.64 and −2.39 GPa, which is a bulk modulus of 126 GPa.", "The r²SCAN gap changes by +30 meV when squeezed and by −29 meV when stretched, so dE/d ln V is −1.48 eV and dE/dP is 11.7 meV per GPa.", "The least direct gap changes by +32 meV when squeezed and by −30 meV when stretched, so its dE/d ln V is −1.55 eV and its dE/dP is 12.4 meV per GPa.", "To allow for noise, this repeat takes a kink 1.5 times as large as a first run would. It may leave a strained cell's shape less fully relaxed, and doesn't refine its search for the band edges."], "run_times": {"this_calculation": ["The learned potential PET-OMat, finite-difference Hessian to precondition DFT's relaxation, 4 runs (10 atoms): 7 to 9 s each on 4 vCPUs (AMD EPYC), summing to 32 s."]}}], "notes_on_the_results": {"notes": ["With 2% less and more volume (steps of 0.02 in ln V), and the shape and atoms relaxed, the pressure changes by +2.63 and −2.39 GPa, which is a bulk modulus of 126 GPa.", "The r²SCAN gap changes by +30 meV when squeezed and by −30 meV when stretched, so dE/d ln V is −1.50 eV and dE/dP is 11.9 meV per GPa.", "The least direct gap changes by +32 meV when squeezed and by −31 meV when stretched, so its dE/d ln V is −1.58 eV and its dE/dP is 12.6 meV per GPa.", "Its elastic constants didn't settle whether the structure is mechanically stable, and these results are for it with its symmetry kept."]}, "run_times": {"this_property": ["Our DFT code, r²SCAN relaxation in a fixed cell, 3 runs (10 atoms, 7×7×7 k-mesh): from 10 s (1 step) to 18 s (3 steps) on 4 vCPUs (AMD EPYC), summing to 43 s.", "Our DFT code, r²SCAN single point with band energies, 3 runs (10 atoms, 4×4×4 k-mesh, bands at 23 k-points): 8 s each on 4 vCPUs (AMD EPYC), summing to 24 s.", "Together these used 4.5 vCPU-minutes."]}}